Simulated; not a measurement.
{"formula": "MnHfSb2O8", "space_group": "Cmmm", "property": "altermagnetism and spin splitting", "method": {"name": "r²SCAN+U (U = 1.7 eV on Mn)", "program": "dft", "known_error": "Its classing of a given order agreed with a second analysis for all 137 antiferromagnets in our tests, so it is as sure as the calculated order and structure."}, "notes": ["These values belong to the calculated collinear order, which may well not be the real one, and another order would have others.", "In the calculated order, spins are opposed in half of the Mn–Mn pairs at 4.80 Å and in all at 6.29 Å. The real crystal's pattern can be another.", "The values leave out spin–orbit coupling.", "The remaining notes are on the crystal's structure and ground state.", "In our tests on oxides of divalent Mn or Ni, the gap in r²SCAN with a U was mostly too narrow, by up to 1.8 eV.", "r²SCAN+U can choose the wrong magnetic order, or give one to a crystal that really has none."], "structure": {"cell": {"a": 6.668, "b": 6.902, "c": 6.286}, "sites": [["Mn", "2a", 0, 0, 0], ["Hf", "2d", 0, 0, 0.5], ["Sb", "4l", 0, 0.5, 0.2463], ["O", "4i", 0, 0.3145, 0], ["O", "4j", 0, 0.3108, 0.5], ["O", "8o", 0.2084, 0, 0.261]], "relaxed_in": "r²SCAN+U (U = 1.7 eV on Mn)", "starting_structure": "a calculated one from the Alexandria database"}, "values": {"is_altermagnet": false, "largest_spin_moment_within_a_sphere_μB": 4.22}, "ground_state": {"method": "r²SCAN+U", "program": "dft", "energy_above_hull_meV_per_atom": 29, "magnetic_order": "antiferromagnetic"}, "notes_on_the_results": {"notes": ["It isn't an altermagnet, since a translation takes one spin's atoms to the other's, which makes the two spins' bands the same at every k-point. None of the orders that were searched is one."]}}